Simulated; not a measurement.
{"material": "VPt₂ on AlN(0001)", "family": "contacts to nitride semiconductors", "design": {"semiconductor": "AlN", "face": "(0001)", "contact": "VPt2"}, "name": "VPt₂ on AlN(0001)", "semiconductor": "AlN", "semiconductor_face": "(0001)", "contact": "VPt2", "contact_structure": "relaxed from COD 1538092", "contact_space_group": "Immm", "spin": "none, so any magnetic order is left out", "terminating_element": null, "segregated_element": null, "method": "Periodic cells of alternating semiconductor and contact, each with two interfaces and its own orientation of the contact, which takes the strain. The learned potential PET-MAD chose each cell's endings and arrangement. Our DFT code then relaxed all but the semiconductor's middle in r²SCAN (PAW, 480 eV). A barrier joins r²SCAN's Fermi level to the bulk's HSE06 band edges through the electrostatic potential in that middle, with spin–orbit coupling in the valence edge. It is the named face's, and the interface energy is the mean of that face's and the opposite one's. The interface energy is against the bulk semiconductor and the strained contact, whose strain energy is the learned potential's, at the chemical potentials given, which are in the middle of any range that is left free, and against the pure element for any added atoms. That with no reservoir has each cell at the potentials that favour it least, of those that the two crystals allow. A relaxation has settled once its forces are under 0.12 eV/Å and the next step promises under 0.03 eV, or once they are under 0.35 eV/Å and two steps have gained under 0.03 eV.", "check_against_measurements": {"summary": "This method failed its comparison with measurements on such contacts. Against published electron barriers of 13 contacts on GaN and AlN, it was 1.16 eV off (root mean square), though studies of n-type and p-type layers differ by more than that among themselves. Within one study, the difference between two contacts was 1.00 eV off, which is worse than the 0.42 eV of predicting none. AlGaN₂, BN, most compounds and interface energies are unchecked. That comparison came before the search was made to favour stoichiometric faces, and a rerun of most of its cases was still worse than predicting none. The calculated gaps of GaN and AlN are 3.15 and 5.61 eV, against a measured 3.43 (Liu et al., MRS Proceedings) and 6.02 (Physical Review B 82, 075208, 2010). So these values are this method's, and aren't known to be a real contact's.", "properties": {}}, "notes": ["on this polar face the barrier is rough, as the potential's slope in the semiconductor's middle is followed in a straight line to the face", "every interface is clean and at 0 K; the search lets the outer 3 to 4 Å of each crystal mix, which for a reactive metal can take up most or all of the contact, as that may be only 11 Å thick", "the search is short and can miss the lowest arrangement, and the barriers have no image lowering or band bending", "the k-mesh is shifted to leave out the zone's centre, so states at a band's very edge aren't sampled; a negative barrier means that the Fermi level lies in the band, and its size is rough", "VASP supplied the band edges' small steps from the k-mesh to the true extrema, and the spin–orbit shift", "in choosing the cells, any more or less N than a stoichiometric face has was priced at whichever end of the semiconductor's range of chemical potentials favours it least", "the search could add or remove outer atoms, so the element that meets the contact needn't be the one that usually ends this face"], "electron_barrier_eV": 3.15, "hole_barrier_eV": 2.46, "hse06_band_gap_eV": 5.61, "interface_energy_J_per_m2": 2.06, "interface_energy_with_no_reservoir_J_per_m2": 2.22, "values_are": "means over the cells", "cells_without_a_result": 0, "barrier_standard_error_eV": 0.14, "barrier_standard_error_is": "from the 0.27 eV by which such a contact's cells usually scatter", "chemical_potentials_against_the_elements_eV": {"Al": -1.63, "N": -1.63, "V": -0.9, "Pt": -0.45}, "cells": [{"contact_face": "(001)", "contact_strains_percent": [2.3, -1.1], "area_angstrom2": 41.8, "formula": "Al45N45Pt22V12", "electron_barrier_eV": 2.94, "hole_barrier_eV": 2.67, "interface_energy_J_per_m2": 2.03, "rough_electron_barrier_at_the_opposite_face_eV": 2.54, "k_mesh": [6, 4, 1], "largest_force_eV_per_angstrom": 0.102, "relaxation_settled": true, "thickest_mixed_layer_angstrom": 0.0, "contact_atoms": 34, "contact_atoms_over_3.6_angstrom_from_the_semiconductors": 20, "structure_from_the_learned_potential": {"lattice_angstrom": [[0.0, 5.38, 0.0], [-7.765, -2.69, 0.0], [0.798, 0.045, 34.799]], "species": ["Pt", "Pt", "Pt", "Pt", "Pt", "Pt", "Pt", "Pt", "V", "V", "V", "V", "N", "N", "N", "N", "N", "Al", "Al", "Al", "Al", "Al", "N", "N", "N", "N", "N", "Al", "Al", "Al", "Al", "Al", "N", "N", "N", "N", "N", "Al", "Al", "Al", "Al", "Al", "N", "N", "N", "N", "N", "Al", "Al", "Al", "Al", "Al", "N", "N", "N", "N", "N", "Al", "Al", "Al", "Al", "Al", "N", "N", "N", "N", "N", "Al", "Al", "Al", "Al", "Al", "N", "N", "N", "N", "N", "Al", "Al", "Al", "Al", "Al", "N", "N", "N", "N", "N", "Al", "Al", "Al", "Al", "Al", "N", "N", "N", "N", "N", "Al", "Al", "Al", "Al", "Al", "Pt", "Pt", "Pt", "Pt", "Pt", "Pt", "V", "V", "V", "V", "Pt", "Pt", "Pt", "Pt", "Pt", "Pt", "Pt", "Pt", "V", "V", "V", "V"], "cartesian_positions_angstrom": [[-4.591, 2.89, -14.868], [-0.74, 0.21, -14.841], [-0.735, 2.899, -14.838], [-4.597, 0.201, -14.801], [-6.545, -1.117, -13.258], [-2.637, 4.258, -13.215], [-2.707, 1.558, -13.211], [-6.541, 1.564, -13.22], [-4.617, 3.032, -12.154], [-0.646, 0.304, -12.124], [-0.796, 2.814, -12.105], [-4.613, 0.147, -11.977], [-0.07, 0.004, -10.282], [-4.654, 2.674, -10.274], [-1.473, 2.694, -10.267], [-3.214, -0.01, -10.248], [-6.117, -0.014, -10.251], [-6.242, 1.764, -9.725], [-3.07, 1.768, -9.716], [-1.64, 4.491, -9.675], [-7.676, -0.894, -9.651], [-4.666, -0.929, -9.542], [-6.219, 1.799, -7.81], [-3.099, 1.799, -7.806], [-1.564, 4.487, -7.793], [-7.754, -0.895, -7.779], [-4.66, -0.916, -7.7], [-1.553, 2.692, -7.18], [-0.002, -0.002, -7.178], [-3.102, 0.008, -7.16], [-4.66, 2.666, -7.157], [-6.215, 0.011, -7.157], [-6.216, 0.004, -5.274], [-3.101, 0.003, -5.276], [-4.66, 2.678, -5.274], [-0.001, -0.002, -5.288], [-1.554, 2.69, -5.289], [-0.002, 1.792, -4.675], [-4.659, -0.898, -4.678], [-6.215, 1.792, -4.667], [-1.552, 4.482, -4.674], [-3.103, 1.792, -4.668], [0.0, 1.793, -2.781], [-4.659, -0.897, -2.781], [-6.212, 1.793, -2.781], [-1.553, 4.483, -2.781], [-3.106, 1.793, -2.781], [-6.212, 0.0, -2.193], [-3.106, 0.0, -2.193], [-4.659, 2.69, -2.193], [0.0, 0.0, -2.193], [-1.553, 2.69, -2.193], [-6.212, 0.0, -0.294], [-3.106, 0.0, -0.294], [-4.659, 2.69, -0.294], [0.0, 0.0, -0.294], [-1.553, 2.69, -0.294], [0.0, 1.793, 0.294], [-4.659, -0.897, 0.294], [-6.212, 1.793, 0.294], [-1.553, 4.483, 0.294], [-3.106, 1.793, 0.294], [0.0, 1.793, 2.193], [-4.659, -0.897, 2.193], [-6.212, 1.793, 2.193], [-1.553, 4.483, 2.193], [-3.106, 1.793, 2.193], [-6.212, 0.0, 2.781], [-3.106, 0.0, 2.781], [-4.659, 2.69, 2.781], [0.0, 0.0, 2.781], [-1.553, 2.69, 2.781], [-6.211, -0.001, 4.692], [-3.104, 0.0, 4.68], [-4.656, 2.691, 4.686], [-0.003, 0.002, 4.689], [-1.555, 2.69, 4.682], [-0.008, 1.797, 5.266], [-4.651, -0.894, 5.266], [-6.211, 1.798, 5.258], [-1.558, 4.48, 5.268], [-3.103, 1.789, 5.266], [-3.1, 1.786, 7.173], [-1.559, 4.479, 7.178], [-6.208, 1.802, 7.168], [-0.014, 1.799, 7.183], [-4.644, -0.891, 7.18], [-6.209, 0.001, 7.71], [-0.008, 5.376, 7.726], [-4.644, 2.689, 7.734], [-1.574, 2.697, 7.776], [-3.093, 0.007, 7.786], [-6.208, -0.004, 9.623], [-0.015, 5.367, 9.643], [-4.638, 2.687, 9.646], [-1.592, 2.691, 9.711], [-3.079, 0.004, 9.721], [-0.026, 1.796, 10.192], [-6.191, 1.791, 10.192], [-4.644, -0.897, 10.247], [-1.543, 4.473, 10.38], [-3.127, 1.778, 10.394], [-7.23, -2.394, 12.288], [-7.106, 0.312, 12.344], [-4.688, 1.606, 12.566], [-1.914, 1.599, 12.999], [-4.846, -1.091, 12.722], [-1.875, 4.294, 12.999], [-3.684, 0.27, 14.536], [-3.679, 2.939, 14.555], [-7.832, 0.263, 14.615], [-7.796, -2.438, 14.618], [-5.746, -1.087, 15.597], [-1.865, 1.599, 15.875], [-5.745, 1.6, 15.603], [-1.876, 4.296, 15.871], [-7.626, 0.258, 17.28], [-3.879, 2.947, 17.252], [-7.621, -2.433, 17.281], [-3.872, 0.258, 17.286], [-1.869, 4.295, 18.612], [-5.749, -1.086, 18.627], [-1.869, 1.598, 18.606], [-5.748, 1.597, 18.643]]}, "structure_relaxed_in_r2scan": {"lattice_angstrom": [[0.0, 5.38, 0.0], [-7.765, -2.69, 0.0], [0.806, 0.016, 34.737]], "species": ["Pt", "Pt", "Pt", "Pt", "Pt", "Pt", "Pt", "Pt", "V", "V", "V", "V", "N", "N", "N", "N", "N", "Al", "Al", "Al", "Al", "Al", "N", "N", "N", "N", "N", "Al", "Al", "Al", "Al", "Al", "N", "N", "N", "N", "N", "Al", "Al", "Al", "Al", "Al", "N", "N", "N", "N", "N", "Al", "Al", "Al", "Al", "Al", "N", "N", "N", "N", "N", "Al", "Al", "Al", "Al", "Al", "N", "N", "N", "N", "N", "Al", "Al", "Al", "Al", "Al", "N", "N", "N", "N", "N", "Al", "Al", "Al", "Al", "Al", "N", "N", "N", "N", "N", "Al", "Al", "Al", "Al", "Al", "N", "N", "N", "N", "N", "Al", "Al", "Al", "Al", "Al", "Pt", "Pt", "Pt", "Pt", "Pt", "Pt", "V", "V", "V", "V", "Pt", "Pt", "Pt", "Pt", "Pt", "Pt", "Pt", "Pt", "V", "V", "V", "V"], "cartesian_positions_angstrom": [[-4.601, 2.927, -14.815], [-0.752, 0.236, -14.794], [-0.746, 2.925, -14.791], [-4.604, 0.239, -14.773], [-6.558, -1.095, -13.25], [-2.683, 4.283, -13.217], [-2.702, 1.583, -13.198], [-6.53, 1.583, -13.229], [-4.632, 3.028, -12.138], [-0.608, 0.205, -12.125], [-0.855, 2.926, -12.11], [-4.613, 0.186, -11.958], [-0.08, 0.012, -10.263], [-4.655, 2.686, -10.256], [-1.462, 2.704, -10.26], [-3.216, 0.0, -10.199], [-6.114, -0.002, -10.202], [-6.242, 1.776, -9.724], [-3.066, 1.781, -9.724], [-1.648, 4.498, -9.668], [-7.672, -0.884, -9.656], [-4.665, -0.921, -9.536], [-6.219, 1.804, -7.789], [-3.097, 1.804, -7.791], [-1.561, 4.486, -7.771], [-7.758, -0.897, -7.766], [-4.66, -0.916, -7.679], [-1.553, 2.693, -7.181], [-0.0, -0.0, -7.179], [-3.102, 0.012, -7.17], [-4.658, 2.667, -7.158], [-6.217, 0.012, -7.168], [-6.216, 0.006, -5.269], [-3.101, 0.006, -5.27], [-4.659, 2.678, -5.263], [-0.002, -0.0, -5.278], [-1.552, 2.69, -5.278], [-0.0, 1.794, -4.682], [-4.658, -0.897, -4.689], [-6.216, 1.793, -4.674], [-1.553, 4.483, -4.681], [-3.103, 1.794, -4.675], [0.0, 1.793, -2.781], [-4.659, -0.897, -2.781], [-6.212, 1.793, -2.781], [-1.553, 4.483, -2.781], [-3.106, 1.793, -2.781], [-6.212, 0.0, -2.193], [-3.106, 0.0, -2.193], [-4.659, 2.69, -2.193], [0.0, 0.0, -2.193], [-1.553, 2.69, -2.193], [-6.212, 0.0, -0.294], [-3.106, 0.0, -0.294], [-4.659, 2.69, -0.294], [0.0, 0.0, -0.294], [-1.553, 2.69, -0.294], [0.0, 1.793, 0.294], [-4.659, -0.897, 0.294], [-6.212, 1.793, 0.294], [-1.553, 4.483, 0.294], [-3.106, 1.793, 0.294], [0.0, 1.793, 2.193], [-4.659, -0.897, 2.193], [-6.212, 1.793, 2.193], [-1.553, 4.483, 2.193], [-3.106, 1.793, 2.193], [-6.212, 0.0, 2.781], [-3.106, 0.0, 2.781], [-4.659, 2.69, 2.781], [0.0, 0.0, 2.781], [-1.553, 2.69, 2.781], [-6.212, -0.001, 4.685], [-3.104, -0.0, 4.673], [-4.656, 2.69, 4.679], [-0.003, 0.001, 4.682], [-1.555, 2.69, 4.677], [-0.008, 1.796, 5.274], [-4.65, -0.895, 5.272], [-6.21, 1.798, 5.265], [-1.559, 4.481, 5.275], [-3.103, 1.787, 5.274], [-3.103, 1.782, 7.167], [-1.561, 4.478, 7.172], [-6.208, 1.801, 7.162], [-0.014, 1.8, 7.179], [-4.642, -0.893, 7.171], [-6.205, -0.001, 7.723], [-0.009, 5.373, 7.737], [-4.641, 2.69, 7.753], [-1.58, 2.696, 7.791], [-3.093, 0.004, 7.812], [-6.201, -0.006, 9.613], [-0.01, 5.362, 9.634], [-4.633, 2.693, 9.642], [-1.6, 2.689, 9.7], [-3.079, -0.005, 9.725], [-0.029, 1.801, 10.171], [-6.178, 1.788, 10.186], [-4.645, -0.901, 10.289], [-1.54, 4.463, 10.412], [-3.13, 1.768, 10.42], [-7.336, -2.424, 12.237], [-7.14, 0.298, 12.311], [-4.69, 1.588, 12.54], [-1.94, 1.602, 13.059], [-4.914, -1.111, 12.732], [-1.918, 4.286, 13.021], [-3.708, 0.253, 14.541], [-3.703, 2.94, 14.567], [-7.824, 0.256, 14.585], [-7.777, -2.42, 14.588], [-5.748, -1.089, 15.587], [-1.875, 1.596, 15.872], [-5.747, 1.595, 15.581], [-1.869, 4.292, 15.859], [-7.621, 0.254, 17.254], [-3.891, 2.94, 17.233], [-7.617, -2.436, 17.255], [-3.885, 0.249, 17.262], [-1.871, 4.291, 18.58], [-5.752, -1.088, 18.629], [-1.869, 1.592, 18.578], [-5.75, 1.593, 18.62]]}}, {"contact_face": "(013)", "contact_strains_percent": [0.7, 0.7], "area_angstrom2": 58.5, "formula": "Al63N63Pt36V17", "electron_barrier_eV": 3.38, "hole_barrier_eV": 2.22, "interface_energy_J_per_m2": 2.09, "rough_electron_barrier_at_the_opposite_face_eV": 2.97, "k_mesh": [4, 4, 1], "largest_force_eV_per_angstrom": 0.088, "relaxation_settled": true, "thickest_mixed_layer_angstrom": 0.0, "contact_atoms": 53, "contact_atoms_over_3.6_angstrom_from_the_semiconductors": 36, "structure_from_the_learned_potential": {"lattice_angstrom": [[-1.553, 8.069, 0.0], [-6.212, -5.38, 0.0], [-0.021, 0.51, 36.24]], "species": ["V", "Pt", "V", "Pt", "V", "Pt", "Pt", "Pt", "Pt", "Pt", "Pt", "Pt", "V", "Pt", "Pt", "V", "V", "N", "N", "N", "N", "N", "N", "N", "Al", "Al", "Al", "Al", "Al", "Al", "Al", "N", "N", "N", "N", "N", "N", "N", "Al", "Al", "Al", "Al", "Al", "Al", "Al", "N", "N", "N", "N", "N", "N", "N", "Al", "Al", "Al", "Al", "Al", "Al", "Al", "N", "N", "N", "N", "N", "N", "N", "Al", "Al", "Al", "Al", "Al", "Al", "Al", "N", "N", "N", "N", "N", "N", "N", "Al", "Al", "Al", "Al", "Al", "Al", "Al", "N", "N", "N", "N", "N", "N", "N", "Al", "Al", "Al", "Al", "Al", "Al", "Al", "N", "N", "N", "N", "N", "N", "N", "Al", "Al", "Al", "Al", "Al", "Al", "Al", "N", "N", "N", "N", "N", "N", "N", "Al", "Al", "Al", "Al", "Al", "Al", "Al", "N", "N", "N", "N", "N", "N", "N", "Al", "Al", "Al", "Al", "Al", "Al", "Al", "Pt", "Pt", "Pt", "Pt", "Pt", "Pt", "Pt", "V", "V", "Pt", "V", "V", "Pt", "Pt", "Pt", "Pt", "Pt", "V", "Pt", "Pt", "Pt", "V", "V", "V", "Pt", "Pt", "Pt", "Pt", "Pt", "Pt", "V", "V", "V", "Pt", "Pt", "Pt"], "cartesian_positions_angstrom": [[-4.579, 3.059, -14.741], [-1.978, 2.189, -14.706], [-2.415, 4.946, -14.673], [-6.136, -1.398, -14.579], [-6.652, 1.254, -14.578], [-4.119, 0.482, -14.454], [-3.432, -2.34, -14.355], [-1.391, -0.526, -14.346], [-5.481, -4.151, -14.251], [-3.211, 3.543, -12.717], [-5.596, 2.622, -12.342], [-5.818, -0.157, -12.228], [-3.3, -0.41, -12.22], [-0.965, 2.336, -12.207], [-2.995, 6.054, -12.184], [-4.75, -2.564, -12.167], [-0.187, 0.064, -12.001], [-3.115, -0.003, -10.317], [-4.705, 2.674, -10.276], [-4.618, -2.696, -10.257], [-1.539, 2.677, -10.191], [-6.204, -0.012, -10.169], [-3.091, 5.388, -10.175], [-0.03, 0.012, -10.141], [-3.132, 1.8, -9.741], [-4.631, 4.448, -9.69], [-1.545, 4.478, -9.684], [-4.658, -0.893, -9.65], [-6.207, 1.771, -9.648], [-1.595, -0.907, -9.615], [-6.2, -3.555, -9.618], [-3.114, 1.79, -7.82], [-4.655, 4.475, -7.79], [-1.555, 4.479, -7.778], [-4.646, -0.903, -7.77], [-6.218, 1.787, -7.76], [-1.566, -0.885, -7.746], [-6.196, -3.58, -7.748], [-1.562, 2.688, -7.181], [-4.658, 2.685, -7.179], [-3.106, 5.374, -7.172], [-6.215, -0.009, -7.169], [-3.113, 0.014, -7.158], [-4.641, -2.692, -7.156], [-7.763, 2.69, -7.158], [-4.654, -2.69, -5.271], [-6.211, -0.005, -5.278], [-3.109, 0.005, -5.272], [-4.656, 2.688, -5.283], [0.0, -0.002, -5.271], [-1.558, 2.686, -5.284], [-3.107, 5.378, -5.279], [-6.213, -3.586, -4.677], [-1.554, 4.48, -4.679], [-4.659, -0.897, -4.672], [-6.21, 1.79, -4.678], [-1.555, -0.897, -4.676], [-3.107, 1.795, -4.672], [-4.656, 4.48, -4.674], [-6.212, -3.586, -2.781], [-1.553, 4.483, -2.781], [-4.659, -0.897, -2.781], [-6.212, 1.793, -2.781], [-1.553, -0.897, -2.781], [-3.106, 1.793, -2.781], [-4.659, 4.483, -2.781], [-4.659, -2.69, -2.193], [-6.212, 0.0, -2.193], [-3.106, 0.0, -2.193], [-4.659, 2.69, -2.193], [0.0, 0.0, -2.193], [-1.553, 2.69, -2.193], [-3.106, 5.38, -2.193], [-4.659, -2.69, -0.294], [-6.212, 0.0, -0.294], [-3.106, 0.0, -0.294], [-4.659, 2.69, -0.294], [0.0, 0.0, -0.294], [-1.553, 2.69, -0.294], [-3.106, 5.38, -0.294], [-6.212, -3.586, 0.294], [-1.553, 4.483, 0.294], [-4.659, -0.897, 0.294], [-6.212, 1.793, 0.294], [-1.553, -0.897, 0.294], [-3.106, 1.793, 0.294], [-4.659, 4.483, 0.294], [-6.212, -3.586, 2.193], [-1.553, 4.483, 2.193], [-4.659, -0.897, 2.193], [-6.212, 1.793, 2.193], [-1.553, -0.897, 2.193], [-3.106, 1.793, 2.193], [-4.659, 4.483, 2.193], [-4.659, -2.69, 2.781], [-6.212, 0.0, 2.781], [-3.106, 0.0, 2.781], [-4.659, 2.69, 2.781], [0.0, 0.0, 2.781], [-1.553, 2.69, 2.781], [-3.106, 5.38, 2.781], [-4.662, -2.69, 4.686], [-6.208, 0.002, 4.684], [-3.107, -0.004, 4.687], [-4.662, 2.69, 4.687], [-0.001, 0.003, 4.686], [-1.548, 2.687, 4.684], [-3.107, 5.382, 4.684], [-6.208, -3.588, 5.28], [-1.551, 4.484, 5.257], [-4.661, -0.9, 5.274], [-6.219, 1.794, 5.272], [-1.55, -0.894, 5.272], [-3.105, 1.793, 5.259], [-4.662, 4.486, 5.266], [-1.55, 4.484, 7.15], [-3.106, 1.795, 7.158], [-4.659, 4.485, 7.171], [-1.546, -0.889, 7.183], [-6.23, 1.795, 7.183], [-4.662, -0.906, 7.189], [-6.201, -3.583, 7.203], [-4.664, 2.684, 7.728], [-3.096, 5.376, 7.737], [-3.107, 0.006, 7.74], [-1.558, 2.702, 7.738], [-6.223, -0.003, 7.754], [-4.642, -2.694, 7.78], [-0.007, 0.008, 7.792], [-3.091, 5.371, 9.629], [-4.67, 2.666, 9.624], [-1.565, 2.713, 9.638], [-3.115, 0.016, 9.646], [-6.223, -0.011, 9.661], [-0.027, 0.029, 9.762], [-4.616, -2.706, 9.754], [-3.116, 1.816, 10.247], [-4.658, -0.875, 10.263], [-1.598, -0.925, 10.284], [-4.586, 4.423, 10.28], [-6.22, 1.772, 10.306], [-6.24, -3.521, 10.299], [-1.561, 4.486, 10.356], [-3.284, 4.133, 12.552], [-5.489, 2.537, 12.603], [-6.743, -2.291, 12.602], [-1.172, 5.931, 12.618], [-2.208, -1.25, 12.658], [-2.703, 1.431, 12.719], [-4.8, -0.35, 12.739], [-4.246, -2.965, 12.928], [-0.192, 0.445, 12.927], [-5.822, -3.362, 14.97], [-6.348, -0.725, 14.937], [-2.157, 2.912, 14.936], [-1.695, 0.264, 15.012], [-3.782, -1.532, 15.013], [-4.73, 3.789, 15.011], [-6.805, 1.966, 15.018], [-2.645, 5.536, 15.037], [-4.221, 1.124, 14.996], [-1.577, 4.313, 17.142], [-3.673, 2.539, 17.139], [-5.733, 0.736, 17.134], [-6.248, 3.404, 17.244], [-2.08, 7.005, 17.247], [-4.166, 5.222, 17.24], [-3.12, -0.191, 17.325], [-5.172, -1.992, 17.315], [-1.043, 1.585, 17.313], [-2.063, -1.394, 19.476], [-4.152, -3.186, 19.495], [-6.219, -4.974, 19.51], [-6.705, -2.33, 19.438], [-2.591, 1.243, 19.478], [-4.617, -0.537, 19.523], [-5.135, 2.109, 19.477], [-7.184, 0.33, 19.463], [-3.073, 3.944, 19.423]]}, "structure_relaxed_in_r2scan": {"lattice_angstrom": [[-1.553, 8.069, 0.0], [-6.212, -5.38, 0.0], [-0.027, 0.474, 36.202]], "species": ["V", "Pt", "V", "Pt", "V", "Pt", "Pt", "Pt", "Pt", "Pt", "Pt", "Pt", "V", "Pt", "Pt", "V", "V", "N", "N", "N", "N", "N", "N", "N", "Al", "Al", "Al", "Al", "Al", "Al", "Al", "N", "N", "N", "N", "N", "N", "N", "Al", "Al", "Al", "Al", "Al", "Al", "Al", "N", "N", "N", "N", "N", "N", "N", "Al", "Al", "Al", "Al", "Al", "Al", "Al", "N", "N", "N", "N", "N", "N", "N", "Al", "Al", "Al", "Al", "Al", "Al", "Al", "N", "N", "N", "N", "N", "N", "N", "Al", "Al", "Al", "Al", "Al", "Al", "Al", "N", "N", "N", "N", "N", "N", "N", "Al", "Al", "Al", "Al", "Al", "Al", "Al", "N", "N", "N", "N", "N", "N", "N", "Al", "Al", "Al", "Al", "Al", "Al", "Al", "N", "N", "N", "N", "N", "N", "N", "Al", "Al", "Al", "Al", "Al", "Al", "Al", "N", "N", "N", "N", "N", "N", "N", "Al", "Al", "Al", "Al", "Al", "Al", "Al", "Pt", "Pt", "Pt", "Pt", "Pt", "Pt", "Pt", "V", "V", "Pt", "V", "V", "Pt", "Pt", "Pt", "Pt", "Pt", "V", "Pt", "Pt", "Pt", "V", "V", "V", "Pt", "Pt", "Pt", "Pt", "Pt", "Pt", "V", "V", "V", "Pt", "Pt", "Pt"], "cartesian_positions_angstrom": [[-4.585, 3.136, -14.711], [-1.959, 2.194, -14.731], [-2.452, 5.007, -14.648], [-6.167, -1.383, -14.544], [-6.66, 1.286, -14.525], [-4.133, 0.548, -14.37], [-3.454, -2.266, -14.322], [-1.414, -0.495, -14.328], [-5.489, -4.083, -14.247], [-3.155, 3.535, -12.726], [-5.552, 2.683, -12.33], [-5.852, -0.082, -12.234], [-3.251, -0.399, -12.198], [-0.973, 2.266, -12.194], [-2.999, 6.031, -12.177], [-4.819, -2.492, -12.184], [-0.127, 0.018, -12.025], [-3.129, -0.001, -10.296], [-4.707, 2.692, -10.259], [-4.636, -2.678, -10.26], [-1.539, 2.663, -10.185], [-6.208, -0.012, -10.149], [-3.093, 5.395, -10.163], [-0.02, -0.002, -10.138], [-3.139, 1.801, -9.734], [-4.646, 4.468, -9.703], [-1.545, 4.473, -9.685], [-4.668, -0.89, -9.645], [-6.204, 1.771, -9.645], [-1.587, -0.896, -9.624], [-6.195, -3.57, -9.631], [-3.116, 1.791, -7.8], [-4.657, 4.48, -7.78], [-1.557, 4.475, -7.763], [-4.647, -0.903, -7.752], [-6.216, 1.786, -7.744], [-1.567, -0.883, -7.737], [-6.195, -3.582, -7.742], [-1.56, 2.685, -7.186], [-4.659, 2.689, -7.182], [-3.108, 5.376, -7.18], [-6.216, -0.011, -7.174], [-3.113, 0.013, -7.16], [-4.643, -2.693, -7.159], [-7.763, 2.69, -7.163], [-4.654, -2.691, -5.264], [-6.212, -0.005, -5.271], [-3.109, 0.006, -5.264], [-4.656, 2.69, -5.277], [0.0, -0.001, -5.265], [-1.556, 2.686, -5.279], [-3.107, 5.379, -5.275], [-6.212, -3.587, -4.683], [-1.555, 4.48, -4.685], [-4.659, -0.897, -4.678], [-6.21, 1.791, -4.684], [-1.554, -0.897, -4.682], [-3.107, 1.796, -4.678], [-4.656, 4.481, -4.68], [-6.212, -3.586, -2.781], [-1.553, 4.483, -2.781], [-4.659, -0.897, -2.781], [-6.212, 1.793, -2.781], [-1.553, -0.897, -2.781], [-3.106, 1.793, -2.781], [-4.659, 4.483, -2.781], [-4.659, -2.69, -2.193], [-6.212, 0.0, -2.193], [-3.106, 0.0, -2.193], [-4.659, 2.69, -2.193], [0.0, 0.0, -2.193], [-1.553, 2.69, -2.193], [-3.106, 5.38, -2.193], [-4.659, -2.69, -0.294], [-6.212, 0.0, -0.294], [-3.106, 0.0, -0.294], [-4.659, 2.69, -0.294], [0.0, 0.0, -0.294], [-1.553, 2.69, -0.294], [-3.106, 5.38, -0.294], [-6.212, -3.586, 0.294], [-1.553, 4.483, 0.294], [-4.659, -0.897, 0.294], [-6.212, 1.793, 0.294], [-1.553, -0.897, 0.294], [-3.106, 1.793, 0.294], [-4.659, 4.483, 0.294], [-6.212, -3.586, 2.193], [-1.553, 4.483, 2.193], [-4.659, -0.897, 2.193], [-6.212, 1.793, 2.193], [-1.553, -0.897, 2.193], [-3.106, 1.793, 2.193], [-4.659, 4.483, 2.193], [-4.659, -2.69, 2.781], [-6.212, 0.0, 2.781], [-3.106, 0.0, 2.781], [-4.659, 2.69, 2.781], [0.0, 0.0, 2.781], [-1.553, 2.69, 2.781], [-3.106, 5.38, 2.781], [-4.659, -2.685, 4.679], [-6.206, 0.009, 4.676], [-3.105, 0.001, 4.678], [-4.661, 2.696, 4.679], [0.002, 0.009, 4.678], [-1.545, 2.692, 4.676], [-3.104, 5.388, 4.677], [-6.204, -3.582, 5.286], [-1.547, 4.49, 5.259], [-4.659, -0.894, 5.277], [-6.217, 1.801, 5.278], [-1.546, -0.886, 5.275], [-3.103, 1.799, 5.259], [-4.659, 4.492, 5.271], [-1.542, 4.495, 7.141], [-3.101, 1.805, 7.144], [-4.654, 4.496, 7.167], [-1.542, -0.875, 7.174], [-6.227, 1.808, 7.181], [-4.659, -0.895, 7.18], [-6.196, -3.575, 7.198], [-4.655, 2.694, 7.738], [-3.086, 5.39, 7.74], [-3.105, 0.019, 7.751], [-1.554, 2.713, 7.745], [-6.217, 0.008, 7.769], [-4.639, -2.681, 7.797], [-0.004, 0.019, 7.813], [-3.069, 5.396, 9.612], [-4.654, 2.684, 9.617], [-1.566, 2.728, 9.624], [-3.112, 0.032, 9.632], [-6.215, 0.012, 9.661], [-0.021, 0.043, 9.771], [-4.609, -2.686, 9.745], [-3.102, 1.825, 10.262], [-4.648, -0.853, 10.288], [-1.604, -0.908, 10.286], [-4.564, 4.451, 10.258], [-6.202, 1.801, 10.304], [-6.236, -3.497, 10.303], [-1.552, 4.498, 10.354], [-3.371, 4.071, 12.546], [-5.513, 2.433, 12.637], [-6.767, -2.334, 12.631], [-1.198, 5.842, 12.662], [-2.206, -1.291, 12.669], [-2.732, 1.406, 12.736], [-4.798, -0.427, 12.764], [-4.265, -3.005, 12.935], [-0.23, 0.401, 12.934], [-5.838, -3.402, 14.959], [-6.345, -0.745, 14.919], [-2.174, 2.864, 14.926], [-1.702, 0.235, 14.998], [-3.774, -1.606, 15.013], [-4.748, 3.742, 15.006], [-6.832, 1.91, 15.025], [-2.674, 5.496, 15.04], [-4.241, 1.065, 15.053], [-1.576, 4.294, 17.15], [-3.684, 2.503, 17.146], [-5.734, 0.714, 17.159], [-6.267, 3.373, 17.241], [-2.078, 6.981, 17.259], [-4.174, 5.189, 17.236], [-3.132, -0.232, 17.304], [-5.181, -2.029, 17.303], [-1.056, 1.546, 17.305], [-2.07, -1.41, 19.47], [-4.162, -3.188, 19.507], [-6.232, -4.976, 19.513], [-6.7, -2.301, 19.402], [-2.62, 1.226, 19.462], [-4.631, -0.532, 19.523], [-5.135, 2.1, 19.489], [-7.206, 0.338, 19.475], [-3.094, 3.94, 19.402]]}}, {"contact_face": "(001)", "contact_strains_percent": [-1.1, -4.5], "area_angstrom2": 58.5, "formula": "Al63N63Pt32V18", "electron_barrier_eV": 2.99, "hole_barrier_eV": 2.61, "interface_energy_J_per_m2": 2.0, "rough_electron_barrier_at_the_opposite_face_eV": 2.23, "k_mesh": [6, 4, 1], "largest_force_eV_per_angstrom": 0.045, "relaxation_settled": true, "thickest_mixed_layer_angstrom": 0.0, "contact_atoms": 50, "contact_atoms_over_3.6_angstrom_from_the_semiconductors": 30, "structure_from_the_learned_potential": {"lattice_angstrom": [[0.0, 5.38, 0.0], [-10.871, -2.69, 0.0], [1.767, 2.539, 35.246]], "species": ["Pt", "Pt", "Pt", "Pt", "Pt", "Pt", "Pt", "Pt", "Pt", "Pt", "Pt", "Pt", "V", "V", "V", "V", "V", "V", "N", "N", "N", "N", "N", "N", "N", "Al", "Al", "Al", "Al", "Al", "Al", "Al", "N", "N", "N", "N", "N", "N", "N", "Al", "Al", "Al", "Al", "Al", "Al", "Al", "N", "N", "N", "N", "N", "N", "N", "Al", "Al", "Al", "Al", "Al", "Al", "Al", "N", "N", "N", "N", "N", "N", "N", "Al", "Al", "Al", "Al", "Al", "Al", "Al", "N", "N", "N", "N", "N", "N", "N", "Al", "Al", "Al", "Al", "Al", "Al", "Al", "N", "N", "N", "N", "N", "N", "N", "Al", "Al", "Al", "Al", "Al", "Al", "Al", "N", "N", "N", "N", "N", "N", "N", "Al", "Al", "Al", "Al", "Al", "Al", "Al", "N", "N", "N", "N", "N", "N", "N", "Al", "Al", "Al", "Al", "Al", "Al", "Al", "N", "N", "N", "N", "N", "N", "N", "Al", "Al", "Al", "Al", "Al", "Al", "Al", "Pt", "Pt", "Pt", "Pt", "Pt", "Pt", "Pt", "Pt", "V", "V", "V", "V", "V", "V", "Pt", "Pt", "Pt", "Pt", "Pt", "Pt", "Pt", "Pt", "Pt", "Pt", "Pt", "Pt", "V", "V", "V", "V", "V", "V"], "cartesian_positions_angstrom": [[-3.1, 0.207, -15.076], [-6.718, 0.208, -15.072], [-10.346, -2.481, -15.065], [-6.712, 2.898, -15.059], [-10.354, 0.209, -15.052], [-3.1, 2.905, -15.049], [-4.901, 1.573, -13.36], [-1.299, 1.573, -13.356], [-8.567, 1.552, -13.336], [-8.494, -1.138, -13.334], [-4.897, -1.132, -13.286], [-1.304, 4.247, -13.285], [-6.653, 0.286, -12.159], [-3.102, 0.299, -12.158], [-10.415, -2.407, -12.159], [-10.266, 0.135, -12.092], [-6.797, 2.823, -12.088], [-3.101, 2.832, -11.993], [-6.262, 0.002, -10.276], [-10.816, 2.692, -10.277], [-9.415, 0.015, -10.271], [-4.578, 2.672, -10.269], [-7.664, 2.703, -10.268], [-1.638, 2.673, -10.269], [-3.105, -0.024, -10.265], [-4.681, -0.932, -9.713], [-1.528, 4.449, -9.713], [-7.831, -0.891, -9.686], [-9.249, 1.799, -9.684], [-0.086, 1.791, -9.638], [-6.126, 1.789, -9.632], [-3.108, 1.755, -9.563], [-1.545, 4.484, -7.808], [-4.666, -0.896, -7.807], [-7.78, -0.89, -7.802], [-9.302, 1.8, -7.801], [-0.015, 1.792, -7.772], [-6.198, 1.791, -7.768], [-3.107, 1.775, -7.717], [-10.868, 2.685, -7.173], [-6.216, -0.006, -7.172], [-9.325, 0.006, -7.173], [-7.759, 2.696, -7.172], [-3.106, -0.023, -7.158], [-1.555, 2.697, -7.153], [-4.658, 2.697, -7.152], [-9.319, 0.002, -5.288], [-6.214, -0.003, -5.287], [-7.765, 2.692, -5.288], [-3.106, -0.01, -5.277], [-4.661, 2.692, -5.274], [0.002, -0.002, -5.288], [-1.551, 2.692, -5.275], [0.001, 1.792, -4.673], [-7.767, -0.896, -4.673], [-9.317, 1.794, -4.673], [-4.662, -0.898, -4.666], [-6.214, 1.792, -4.672], [-1.551, 4.482, -4.666], [-3.106, 1.79, -4.673], [0.0, 1.793, -2.781], [-7.765, -0.897, -2.781], [-9.318, 1.793, -2.781], [-4.659, -0.897, -2.781], [-6.212, 1.793, -2.781], [-1.553, 4.483, -2.781], [-3.106, 1.793, -2.781], [-9.318, 0.0, -2.193], [-6.212, 0.0, -2.193], [-7.765, 2.69, -2.193], [-3.106, 0.0, -2.193], [-4.659, 2.69, -2.193], [0.0, 0.0, -2.193], [-1.553, 2.69, -2.193], [-9.318, 0.0, -0.294], [-6.212, 0.0, -0.294], [-7.765, 2.69, -0.294], [-3.106, 0.0, -0.294], [-4.659, 2.69, -0.294], [0.0, 0.0, -0.294], [-1.553, 2.69, -0.294], [0.0, 1.793, 0.294], [-7.765, -0.897, 0.294], [-9.318, 1.793, 0.294], [-4.659, -0.897, 0.294], [-6.212, 1.793, 0.294], [-1.553, 4.483, 0.294], [-3.106, 1.793, 0.294], [0.0, 1.793, 2.193], [-7.765, -0.897, 2.193], [-9.318, 1.793, 2.193], [-4.659, -0.897, 2.193], [-6.212, 1.793, 2.193], [-1.553, 4.483, 2.193], [-3.106, 1.793, 2.193], [-9.318, 0.0, 2.781], [-6.212, 0.0, 2.781], [-7.765, 2.69, 2.781], [-3.106, 0.0, 2.781], [-4.659, 2.69, 2.781], [0.0, 0.0, 2.781], [-1.553, 2.69, 2.781], [-9.321, -0.0, 4.687], [-6.204, -0.0, 4.687], [-7.762, 2.69, 4.687], [-3.106, 0.002, 4.684], [-4.652, 2.69, 4.686], [-0.008, -0.0, 4.687], [-1.56, 2.69, 4.686], [-0.013, 1.796, 5.261], [-7.759, -0.892, 5.252], [-9.324, 1.797, 5.253], [-4.647, -0.9, 5.273], [-6.2, 1.796, 5.26], [-1.565, 4.48, 5.274], [-3.106, 1.788, 5.284], [-7.756, -0.888, 7.164], [-9.327, 1.802, 7.165], [-0.015, 1.8, 7.17], [-6.196, 1.799, 7.17], [-4.641, -0.901, 7.184], [-1.57, 4.478, 7.185], [-3.105, 1.782, 7.203], [-7.757, 2.69, 7.696], [-9.325, -0.0, 7.698], [-0.026, 0.005, 7.727], [-6.186, 0.004, 7.727], [-1.565, 2.692, 7.784], [-4.647, 2.693, 7.782], [-3.105, -0.004, 7.81], [-7.757, 2.687, 9.615], [-9.327, -0.005, 9.617], [-0.036, 0.004, 9.636], [-6.174, 0.003, 9.636], [-1.568, 2.688, 9.71], [-4.644, 2.688, 9.708], [-3.105, -0.01, 9.763], [-9.356, 1.804, 10.139], [-7.726, -0.886, 10.145], [-6.201, 1.791, 10.27], [-0.013, 1.789, 10.278], [-3.108, 1.795, 10.359], [-1.549, 4.463, 10.373], [-4.66, -0.917, 10.374], [-8.678, 0.262, 12.242], [-8.448, 2.953, 12.254], [-5.976, -1.247, 12.584], [-0.279, 4.138, 12.603], [-6.2, 1.438, 12.758], [-0.058, 1.442, 12.771], [-3.139, 4.124, 12.875], [-3.14, 1.441, 12.951], [-4.862, 2.772, 14.473], [-1.424, 2.772, 14.471], [-4.861, 0.063, 14.497], [-1.427, 0.068, 14.495], [-8.565, 0.046, 14.594], [-8.599, 2.715, 14.599], [-3.14, 4.105, 15.861], [-6.733, -1.289, 15.714], [-10.433, -1.285, 15.72], [-3.143, 1.416, 15.854], [-6.724, 1.403, 15.719], [-10.433, 1.402, 15.72], [-4.989, 0.062, 17.457], [-8.579, 0.065, 17.421], [-1.301, 2.752, 17.454], [-4.987, 2.754, 17.453], [-8.578, 2.755, 17.426], [-1.3, 0.064, 17.464], [-6.783, 1.406, 18.811], [-10.383, 1.406, 18.815], [-3.14, 4.096, 18.789], [-6.779, -1.285, 18.815], [-10.374, -1.286, 18.812], [-3.149, 1.403, 18.791]]}, "structure_relaxed_in_r2scan": {"lattice_angstrom": [[0.0, 5.38, 0.0], [-10.871, -2.69, 0.0], [1.75, 2.525, 35.18]], "species": ["Pt", "Pt", "Pt", "Pt", "Pt", "Pt", "Pt", "Pt", "Pt", "Pt", "Pt", "Pt", "V", "V", "V", "V", "V", "V", "N", "N", "N", "N", "N", "N", "N", "Al", "Al", "Al", "Al", "Al", "Al", "Al", "N", "N", "N", "N", "N", "N", "N", "Al", "Al", "Al", "Al", "Al", "Al", "Al", "N", "N", "N", "N", "N", "N", "N", "Al", "Al", "Al", "Al", "Al", "Al", "Al", "N", "N", "N", "N", "N", "N", "N", "Al", "Al", "Al", "Al", "Al", "Al", "Al", "N", "N", "N", "N", "N", "N", "N", "Al", "Al", "Al", "Al", "Al", "Al", "Al", "N", "N", "N", "N", "N", "N", "N", "Al", "Al", "Al", "Al", "Al", "Al", "Al", "N", "N", "N", "N", "N", "N", "N", "Al", "Al", "Al", "Al", "Al", "Al", "Al", "N", "N", "N", "N", "N", "N", "N", "Al", "Al", "Al", "Al", "Al", "Al", "Al", "N", "N", "N", "N", "N", "N", "N", "Al", "Al", "Al", "Al", "Al", "Al", "Al", "Pt", "Pt", "Pt", "Pt", "Pt", "Pt", "Pt", "Pt", "V", "V", "V", "V", "V", "V", "Pt", "Pt", "Pt", "Pt", "Pt", "Pt", "Pt", "Pt", "Pt", "Pt", "Pt", "Pt", "V", "V", "V", "V", "V", "V"], "cartesian_positions_angstrom": [[-3.109, 0.254, -15.033], [-6.695, 0.25, -15.015], [-10.346, -2.439, -14.987], [-6.686, 2.94, -15.016], [-10.345, 0.25, -14.984], [-3.116, 2.952, -15.034], [-4.88, 1.612, -13.334], [-1.322, 1.614, -13.348], [-8.542, 1.584, -13.302], [-8.48, -1.109, -13.303], [-4.885, -1.094, -13.268], [-1.316, 4.286, -13.282], [-6.618, 0.321, -12.14], [-3.1, 0.342, -12.131], [-10.437, -2.371, -12.158], [-10.262, 0.15, -12.088], [-6.78, 2.844, -12.058], [-3.095, 2.87, -11.952], [-6.275, 0.007, -10.258], [-10.804, 2.701, -10.27], [-9.434, 0.023, -10.241], [-4.586, 2.677, -10.224], [-7.647, 2.711, -10.232], [-1.636, 2.679, -10.226], [-3.105, -0.021, -10.246], [-4.689, -0.923, -9.715], [-1.519, 4.459, -9.719], [-7.848, -0.884, -9.691], [-9.237, 1.806, -9.694], [-0.084, 1.793, -9.631], [-6.13, 1.79, -9.618], [-3.109, 1.756, -9.562], [-1.544, 4.485, -7.789], [-4.668, -0.895, -7.786], [-7.781, -0.889, -7.782], [-9.304, 1.8, -7.785], [-0.015, 1.788, -7.748], [-6.198, 1.787, -7.74], [-3.107, 1.773, -7.7], [-10.866, 2.683, -7.176], [-6.217, -0.008, -7.173], [-9.325, 0.007, -7.18], [-7.76, 2.696, -7.179], [-3.106, -0.024, -7.162], [-1.555, 2.697, -7.162], [-4.657, 2.696, -7.158], [-9.319, 0.002, -5.28], [-6.214, -0.004, -5.274], [-7.765, 2.692, -5.279], [-3.106, -0.011, -5.267], [-4.66, 2.692, -5.265], [0.002, -0.003, -5.276], [-1.552, 2.692, -5.267], [0.001, 1.792, -4.681], [-7.767, -0.897, -4.68], [-9.316, 1.793, -4.68], [-4.661, -0.898, -4.672], [-6.214, 1.792, -4.681], [-1.551, 4.481, -4.673], [-3.106, 1.79, -4.682], [0.0, 1.793, -2.781], [-7.765, -0.897, -2.781], [-9.318, 1.793, -2.781], [-4.659, -0.897, -2.781], [-6.212, 1.793, -2.781], [-1.553, 4.483, -2.781], [-3.106, 1.793, -2.781], [-9.318, 0.0, -2.193], [-6.212, 0.0, -2.193], [-7.765, 2.69, -2.193], [-3.106, 0.0, -2.193], [-4.659, 2.69, -2.193], [0.0, 0.0, -2.193], [-1.553, 2.69, -2.193], [-9.318, 0.0, -0.294], [-6.212, 0.0, -0.294], [-7.765, 2.69, -0.294], [-3.106, 0.0, -0.294], [-4.659, 2.69, -0.294], [0.0, 0.0, -0.294], [-1.553, 2.69, -0.294], [0.0, 1.793, 0.294], [-7.765, -0.897, 0.294], [-9.318, 1.793, 0.294], [-4.659, -0.897, 0.294], [-6.212, 1.793, 0.294], [-1.553, 4.483, 0.294], [-3.106, 1.793, 0.294], [0.0, 1.793, 2.193], [-7.765, -0.897, 2.193], [-9.318, 1.793, 2.193], [-4.659, -0.897, 2.193], [-6.212, 1.793, 2.193], [-1.553, 4.483, 2.193], [-3.106, 1.793, 2.193], [-9.318, 0.0, 2.781], [-6.212, 0.0, 2.781], [-7.765, 2.69, 2.781], [-3.106, 0.0, 2.781], [-4.659, 2.69, 2.781], [0.0, 0.0, 2.781], [-1.553, 2.69, 2.781], [-9.32, -0.002, 4.679], [-6.202, -0.003, 4.679], [-7.762, 2.687, 4.679], [-3.105, 0.0, 4.677], [-4.65, 2.688, 4.678], [-0.009, -0.003, 4.68], [-1.561, 2.688, 4.678], [-0.014, 1.794, 5.265], [-7.758, -0.894, 5.257], [-9.324, 1.796, 5.258], [-4.644, -0.903, 5.282], [-6.197, 1.794, 5.264], [-1.566, 4.476, 5.284], [-3.105, 1.784, 5.296], [-7.754, -0.889, 7.155], [-9.328, 1.8, 7.157], [-0.018, 1.796, 7.159], [-6.193, 1.797, 7.157], [-4.636, -0.91, 7.179], [-1.572, 4.469, 7.182], [-3.104, 1.775, 7.201], [-7.753, 2.685, 7.701], [-9.328, -0.006, 7.703], [-0.033, 0.003, 7.742], [-6.177, 0.003, 7.738], [-1.565, 2.684, 7.813], [-4.644, 2.685, 7.808], [-3.104, -0.011, 7.84], [-7.751, 2.681, 9.595], [-9.33, -0.011, 9.598], [-0.046, 0.003, 9.626], [-6.164, 0.004, 9.62], [-1.563, 2.672, 9.719], [-4.645, 2.673, 9.711], [-3.104, -0.018, 9.766], [-9.364, 1.803, 10.109], [-7.713, -0.887, 10.112], [-6.2, 1.777, 10.304], [-0.008, 1.774, 10.32], [-3.107, 1.786, 10.396], [-1.547, 4.446, 10.407], [-4.662, -0.933, 10.402], [-8.69, 0.259, 12.166], [-8.436, 2.951, 12.18], [-5.98, -1.224, 12.598], [-0.275, 4.164, 12.632], [-6.24, 1.453, 12.778], [-0.019, 1.461, 12.812], [-3.138, 4.155, 12.914], [-3.144, 1.475, 12.966], [-4.869, 2.798, 14.467], [-1.432, 2.795, 14.474], [-4.869, 0.099, 14.495], [-1.433, 0.106, 14.503], [-8.58, 0.092, 14.509], [-8.611, 2.754, 14.51], [-3.155, 4.132, 15.882], [-6.761, -1.258, 15.668], [-10.414, -1.256, 15.698], [-3.16, 1.442, 15.871], [-6.754, 1.434, 15.678], [-10.42, 1.433, 15.692], [-5.038, 0.087, 17.424], [-8.581, 0.09, 17.409], [-1.28, 2.777, 17.413], [-5.04, 2.78, 17.422], [-8.576, 2.778, 17.414], [-1.28, 0.087, 17.422], [-6.792, 1.433, 18.821], [-10.384, 1.437, 18.807], [-3.156, 4.119, 18.718], [-6.795, -1.256, 18.824], [-10.38, -1.257, 18.797], [-3.158, 1.437, 18.72]]}}, {"contact_face": "(110)", "contact_strains_percent": [1.6, -1.8], "area_angstrom2": 58.5, "formula": "Al63N63Pt35V17", "electron_barrier_eV": 3.28, "hole_barrier_eV": 2.33, "interface_energy_J_per_m2": 2.13, "rough_electron_barrier_at_the_opposite_face_eV": 2.96, "k_mesh": [4, 4, 1], "largest_force_eV_per_angstrom": 0.058, "relaxation_settled": true, "thickest_mixed_layer_angstrom": 0.0, "contact_atoms": 52, "contact_atoms_over_3.6_angstrom_from_the_semiconductors": 36, "structure_from_the_learned_potential": {"lattice_angstrom": [[-1.553, 8.069, 0.0], [-6.212, -5.38, 0.0], [-2.276, -4.179, 36.016]], "species": ["V", "V", "V", "Pt", "Pt", "Pt", "Pt", "Pt", "Pt", "V", "Pt", "Pt", "Pt", "Pt", "V", "V", "N", "N", "N", "N", "N", "N", "N", "Al", "Al", "Al", "Al", "Al", "Al", "Al", "N", "N", "N", "N", "N", "N", "N", "Al", "Al", "Al", "Al", "Al", "Al", "Al", "N", "N", "N", "N", "N", "N", "N", "Al", "Al", "Al", "Al", "Al", "Al", "Al", "N", "N", "N", "N", "N", "N", "N", "Al", "Al", "Al", "Al", "Al", "Al", "Al", "N", "N", "N", "N", "N", "N", "N", "Al", "Al", "Al", "Al", "Al", "Al", "Al", "N", "N", "N", "N", "N", "N", "N", "Al", "Al", "Al", "Al", "Al", "Al", "Al", "N", "N", "N", "N", "N", "N", "N", "Al", "Al", "Al", "Al", "Al", "Al", "Al", "N", "N", "N", "N", "N", "N", "N", "Al", "Al", "Al", "Al", "Al", "Al", "Al", "N", "N", "N", "N", "N", "N", "N", "Al", "Al", "Al", "Al", "Al", "Al", "Al", "Pt", "Pt", "Pt", "Pt", "Pt", "Pt", "Pt", "V", "V", "V", "Pt", "V", "Pt", "Pt", "Pt", "V", "Pt", "Pt", "V", "V", "V", "Pt", "Pt", "Pt", "Pt", "Pt", "Pt", "V", "V", "V", "Pt", "Pt", "Pt", "Pt", "Pt", "Pt"], "cartesian_positions_angstrom": [[-2.189, 2.182, -14.539], [-6.892, 1.368, -14.415], [-3.73, -2.205, -14.394], [-1.666, -0.476, -14.424], [-6.397, -1.386, -14.386], [-4.381, 0.53, -14.38], [-2.759, 4.876, -14.369], [-5.789, -3.957, -14.242], [-4.837, 3.18, -14.216], [-5.039, -2.277, -12.31], [-1.846, 3.261, -12.268], [-1.638, 7.839, -12.204], [-3.201, -0.513, -12.197], [-6.006, 0.133, -12.177], [-4.199, 2.15, -12.194], [-2.885, 5.833, -12.138], [-4.698, -2.704, -10.383], [-4.617, 2.663, -10.376], [-3.105, 5.404, -10.291], [-1.575, 2.708, -10.207], [-3.109, -0.024, -10.125], [-7.736, 2.691, -10.126], [-6.209, 0.002, -10.096], [-4.684, 4.48, -9.772], [-6.232, -3.577, -9.694], [-6.188, 1.798, -9.664], [-4.661, -0.922, -9.637], [-1.554, 4.483, -9.641], [-3.075, 1.778, -9.631], [-1.539, -0.871, -9.611], [-4.666, 4.477, -7.857], [-6.214, -3.578, -7.79], [-6.187, 1.806, -7.766], [-3.107, 1.793, -7.76], [-1.569, 4.489, -7.757], [-4.66, -0.922, -7.752], [-1.55, -0.904, -7.74], [-4.66, -2.705, -7.174], [-7.754, 2.694, -7.175], [-6.211, 0.003, -7.174], [-3.121, 5.372, -7.169], [-4.653, 2.699, -7.167], [-1.549, 2.693, -7.164], [-3.112, -0.008, -7.159], [-4.654, -2.699, -5.282], [-6.213, 0.0, -5.278], [-3.108, 0.0, -5.271], [-4.655, 2.697, -5.278], [0.002, 0.0, -5.28], [-1.55, 2.688, -5.275], [-3.116, 5.373, -5.279], [-6.211, -3.59, -4.675], [-1.554, 4.483, -4.679], [-4.661, -0.9, -4.679], [-6.21, 1.794, -4.679], [-1.553, -0.898, -4.68], [-3.105, 1.794, -4.675], [-4.66, 4.482, -4.666], [-6.212, -3.586, -2.781], [-1.553, 4.483, -2.781], [-4.659, -0.897, -2.781], [-6.212, 1.793, -2.781], [-1.553, -0.897, -2.781], [-3.106, 1.793, -2.781], [-4.659, 4.483, -2.781], [-4.659, -2.69, -2.193], [-6.212, 0.0, -2.193], [-3.106, 0.0, -2.193], [-4.659, 2.69, -2.193], [0.0, 0.0, -2.193], [-1.553, 2.69, -2.193], [-3.106, 5.38, -2.193], [-4.659, -2.69, -0.294], [-6.212, 0.0, -0.294], [-3.106, 0.0, -0.294], [-4.659, 2.69, -0.294], [0.0, 0.0, -0.294], [-1.553, 2.69, -0.294], [-3.106, 5.38, -0.294], [-6.212, -3.586, 0.294], [-1.553, 4.483, 0.294], [-4.659, -0.897, 0.294], [-6.212, 1.793, 0.294], [-1.553, -0.897, 0.294], [-3.106, 1.793, 0.294], [-4.659, 4.483, 0.294], [-6.212, -3.586, 2.193], [-1.553, 4.483, 2.193], [-4.659, -0.897, 2.193], [-6.212, 1.793, 2.193], [-1.553, -0.897, 2.193], [-3.106, 1.793, 2.193], [-4.659, 4.483, 2.193], [-4.659, -2.69, 2.781], [-6.212, 0.0, 2.781], [-3.106, 0.0, 2.781], [-4.659, 2.69, 2.781], [0.0, 0.0, 2.781], [-1.553, 2.69, 2.781], [-3.106, 5.38, 2.781], [-4.66, -2.69, 4.684], [-6.215, -0.004, 4.688], [-3.106, 0.004, 4.684], [-4.653, 2.687, 4.684], [-0.001, 0.004, 4.685], [-1.556, 2.69, 4.683], [-3.105, 5.379, 4.684], [-6.218, -3.58, 5.269], [-1.558, 4.477, 5.274], [-4.656, -0.896, 5.265], [-6.21, 1.794, 5.257], [-1.556, -0.896, 5.262], [-3.1, 1.794, 5.281], [-4.659, 4.481, 5.262], [-6.209, 1.794, 7.156], [-4.66, 4.479, 7.163], [-1.556, -0.894, 7.164], [-4.651, -0.895, 7.172], [-6.224, -3.573, 7.18], [-1.562, 4.473, 7.192], [-3.091, 1.796, 7.204], [-6.211, -5.376, 7.722], [-6.212, 0.001, 7.726], [-4.656, -2.693, 7.739], [-4.66, 2.689, 7.748], [-3.12, 5.387, 7.747], [-3.101, -0.002, 7.769], [-1.548, 2.693, 7.809], [-7.754, 2.692, 9.617], [-6.217, -0.005, 9.624], [-4.656, -2.7, 9.644], [-4.668, 2.68, 9.656], [-3.138, 5.403, 9.661], [-3.103, -0.007, 9.7], [-1.54, 2.703, 9.821], [-4.68, -0.908, 10.25], [-6.232, 1.776, 10.25], [-1.568, 4.554, 10.291], [-1.51, -0.874, 10.296], [-4.675, 4.458, 10.299], [-6.168, -3.629, 10.327], [-3.145, 1.799, 10.347], [-0.853, 0.168, 12.598], [-1.845, 5.524, 12.606], [-4.902, -3.412, 12.619], [-3.84, 3.79, 12.669], [-5.384, -0.781, 12.664], [-5.966, 1.948, 12.696], [-3.336, 1.099, 12.748], [-1.325, 2.854, 12.835], [-2.891, -1.659, 12.954], [-7.488, 1.671, 14.877], [-6.516, -3.692, 14.92], [-4.424, -1.928, 14.949], [-7.027, -1.077, 14.935], [-3.37, 5.29, 15.0], [-2.32, -0.185, 15.002], [-2.894, 2.534, 15.006], [-5.444, 3.439, 14.989], [-4.953, 0.773, 15.018], [-2.945, 6.714, 17.258], [-4.439, 2.259, 17.165], [-6.003, -2.235, 17.136], [-2.382, 4.002, 17.207], [-3.932, -0.487, 17.197], [-7.065, 3.085, 17.152], [-1.869, 1.401, 17.201], [-4.999, 4.968, 17.194], [-6.566, 0.489, 17.176], [-2.923, -1.654, 19.419], [-6.028, 1.94, 19.39], [-1.362, 2.862, 19.396], [-3.93, 3.731, 19.432], [-5.519, -0.798, 19.395], [-0.848, 0.108, 19.412], [-3.457, 1.11, 19.406], [-5.034, -3.425, 19.394], [-1.874, 5.572, 19.434]]}, "structure_relaxed_in_r2scan": {"lattice_angstrom": [[-1.553, 8.069, 0.0], [-6.212, -5.38, 0.0], [-2.371, -4.214, 36.017]], "species": ["V", "V", "V", "Pt", "Pt", "Pt", "Pt", "Pt", "Pt", "V", "Pt", "Pt", "Pt", "Pt", "V", "V", "N", "N", "N", "N", "N", "N", "N", "Al", "Al", "Al", "Al", "Al", "Al", "Al", "N", "N", "N", "N", "N", "N", "N", "Al", "Al", "Al", "Al", "Al", "Al", "Al", "N", "N", "N", "N", "N", "N", "N", "Al", "Al", "Al", "Al", "Al", "Al", "Al", "N", "N", "N", "N", "N", "N", "N", "Al", "Al", "Al", "Al", "Al", "Al", "Al", "N", "N", "N", "N", "N", "N", "N", "Al", "Al", "Al", "Al", "Al", "Al", "Al", "N", "N", "N", "N", "N", "N", "N", "Al", "Al", "Al", "Al", "Al", "Al", "Al", "N", "N", "N", "N", "N", "N", "N", "Al", "Al", "Al", "Al", "Al", "Al", "Al", "N", "N", "N", "N", "N", "N", "N", "Al", "Al", "Al", "Al", "Al", "Al", "Al", "N", "N", "N", "N", "N", "N", "N", "Al", "Al", "Al", "Al", "Al", "Al", "Al", "Pt", "Pt", "Pt", "Pt", "Pt", "Pt", "Pt", "V", "V", "V", "Pt", "V", "Pt", "Pt", "Pt", "V", "Pt", "Pt", "V", "V", "V", "Pt", "Pt", "Pt", "Pt", "Pt", "Pt", "V", "V", "V", "Pt", "Pt", "Pt", "Pt", "Pt", "Pt"], "cartesian_positions_angstrom": [[-2.141, 2.237, -14.473], [-6.76, 1.391, -14.513], [-3.616, -2.164, -14.403], [-1.567, -0.422, -14.403], [-6.256, -1.389, -14.437], [-4.243, 0.595, -14.372], [-2.587, 4.962, -14.292], [-5.647, -3.977, -14.341], [-4.632, 3.28, -14.222], [-5.059, -2.392, -12.284], [-1.402, 3.129, -12.274], [-1.255, 7.938, -12.211], [-3.102, -0.554, -12.2], [-6.048, 0.03, -12.179], [-4.98, 2.188, -12.174], [-2.787, 5.986, -12.153], [-4.702, -2.697, -10.35], [-4.676, 2.665, -10.355], [-3.096, 5.418, -10.325], [-1.599, 2.699, -10.205], [-3.132, -0.045, -10.128], [-7.771, 2.687, -10.085], [-6.226, -0.003, -10.064], [-4.677, 4.495, -9.78], [-6.251, -3.582, -9.69], [-6.24, 1.787, -9.598], [-4.679, -0.92, -9.633], [-1.58, 4.476, -9.657], [-3.112, 1.764, -9.7], [-1.569, -0.872, -9.598], [-4.671, 4.478, -7.844], [-6.225, -3.578, -7.768], [-6.204, 1.798, -7.716], [-3.125, 1.789, -7.783], [-1.586, 4.487, -7.752], [-4.674, -0.922, -7.733], [-1.564, -0.906, -7.717], [-4.668, -2.707, -7.175], [-7.771, 2.697, -7.167], [-6.226, -0.01, -7.168], [-3.131, 5.37, -7.165], [-4.657, 2.698, -7.173], [-1.57, 2.689, -7.182], [-3.127, -0.004, -7.169], [-4.659, -2.701, -5.274], [-6.221, -0.005, -5.267], [-3.116, 0.004, -5.268], [-4.659, 2.697, -5.274], [-0.006, 0.001, -5.266], [-1.56, 2.687, -5.277], [-3.122, 5.373, -5.269], [-6.218, -3.588, -4.681], [-1.562, 4.48, -4.682], [-4.666, -0.901, -4.684], [-6.216, 1.792, -4.686], [-1.561, -0.897, -4.685], [-3.11, 1.794, -4.679], [-4.665, 4.48, -4.67], [-6.212, -3.586, -2.781], [-1.553, 4.483, -2.781], [-4.659, -0.897, -2.781], [-6.212, 1.793, -2.781], [-1.553, -0.897, -2.781], [-3.106, 1.793, -2.781], [-4.659, 4.483, -2.781], [-4.659, -2.69, -2.193], [-6.212, 0.0, -2.193], [-3.106, 0.0, -2.193], [-4.659, 2.69, -2.193], [0.0, 0.0, -2.193], [-1.553, 2.69, -2.193], [-3.106, 5.38, -2.193], [-4.659, -2.69, -0.294], [-6.212, 0.0, -0.294], [-3.106, 0.0, -0.294], [-4.659, 2.69, -0.294], [0.0, 0.0, -0.294], [-1.553, 2.69, -0.294], [-3.106, 5.38, -0.294], [-6.212, -3.586, 0.294], [-1.553, 4.483, 0.294], [-4.659, -0.897, 0.294], [-6.212, 1.793, 0.294], [-1.553, -0.897, 0.294], [-3.106, 1.793, 0.294], [-4.659, 4.483, 0.294], [-6.212, -3.586, 2.193], [-1.553, 4.483, 2.193], [-4.659, -0.897, 2.193], [-6.212, 1.793, 2.193], [-1.553, -0.897, 2.193], [-3.106, 1.793, 2.193], [-4.659, 4.483, 2.193], [-4.659, -2.69, 2.781], [-6.212, 0.0, 2.781], [-3.106, 0.0, 2.781], [-4.659, 2.69, 2.781], [0.0, 0.0, 2.781], [-1.553, 2.69, 2.781], [-3.106, 5.38, 2.781], [-4.656, -2.687, 4.679], [-6.212, -0.001, 4.68], [-3.102, 0.006, 4.678], [-4.649, 2.69, 4.679], [0.003, 0.008, 4.679], [-1.551, 2.694, 4.677], [-3.1, 5.383, 4.678], [-6.214, -3.576, 5.276], [-1.553, 4.48, 5.28], [-4.652, -0.892, 5.269], [-6.207, 1.797, 5.26], [-1.55, -0.892, 5.267], [-3.094, 1.797, 5.283], [-4.654, 4.485, 5.266], [-6.203, 1.8, 7.148], [-4.65, 4.486, 7.159], [-1.547, -0.888, 7.161], [-4.647, -0.888, 7.164], [-6.215, -3.566, 7.178], [-1.554, 4.479, 7.186], [-3.082, 1.8, 7.19], [-6.201, -5.369, 7.735], [-6.206, 0.008, 7.742], [-4.645, -2.685, 7.75], [-4.65, 2.692, 7.751], [-3.107, 5.394, 7.762], [-3.095, 0.003, 7.775], [-1.544, 2.699, 7.824], [-7.735, 2.709, 9.618], [-6.21, 0.013, 9.626], [-4.63, -2.684, 9.639], [-4.649, 2.681, 9.636], [-3.118, 5.416, 9.66], [-3.094, -0.006, 9.683], [-1.535, 2.71, 9.801], [-4.673, -0.895, 10.255], [-6.207, 1.795, 10.252], [-1.553, 4.559, 10.312], [-1.501, -0.856, 10.283], [-4.646, 4.459, 10.283], [-6.153, -3.6, 10.313], [-3.132, 1.792, 10.346], [-0.944, 0.08, 12.655], [-1.872, 5.426, 12.677], [-5.042, -3.495, 12.654], [-3.978, 3.799, 12.683], [-5.433, -0.829, 12.666], [-6.075, 1.89, 12.728], [-3.443, 1.077, 12.742], [-1.448, 2.792, 12.923], [-3.011, -1.714, 12.97], [-7.562, 1.617, 14.976], [-6.559, -3.744, 14.944], [-4.474, -1.967, 14.934], [-7.035, -1.114, 14.988], [-3.427, 5.227, 14.988], [-2.386, -0.225, 14.992], [-2.904, 2.515, 14.951], [-5.511, 3.387, 15.007], [-5.002, 0.742, 15.017], [-2.936, 6.7, 17.226], [-4.478, 2.228, 17.161], [-6.07, -2.262, 17.226], [-2.425, 3.983, 17.217], [-3.937, -0.501, 17.192], [-7.071, 3.07, 17.201], [-1.883, 1.372, 17.192], [-5.022, 4.945, 17.189], [-6.57, 0.458, 17.202], [-2.885, -1.667, 19.376], [-6.016, 1.927, 19.432], [-1.361, 2.888, 19.437], [-3.943, 3.723, 19.426], [-5.472, -0.782, 19.429], [-0.833, 0.118, 19.434], [-3.445, 1.099, 19.381], [-5.011, -3.402, 19.392], [-1.863, 5.574, 19.422]]}}], "notes_on_the_results": {"notes": ["the search could add or remove atoms at the chemical potentials given, as if from a reservoir, and the interface energy includes what that gained; had the two crystals been their only source, with pure elements left over, the same cells would give 2.22 J/m², or less if those elements reacted in turn"]}, "run_times": ["structure search with the learned potential PET-MAD, 6 runs (124 to 179 atoms): 526 to 1,527 s each on 16 vCPUs (AMD EPYC, Intel Xeon).", "r²SCAN relaxation in our DFT code, 4 runs (124 to 179 atoms): 185 to 312 s each on 16 vCPUs (AMD EPYC, Intel Xeon).", "r²SCAN single point in our DFT code (124 atoms): 856 s on 16 vCPUs (Intel Xeon).", "r²SCAN single point in our DFT code, 3 runs (176 to 179 atoms): 168 to 257 s each on 16 vCPUs (AMD EPYC, Intel Xeon)."]}